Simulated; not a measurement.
{"formula": "Ca2Zn5Ge", "space_group": "Cmcm", "property": "relaxed structure and formation energy", "method": {"name": "r²SCAN", "program": "dft", "known_error": "On alloys and other crystals with few anions or none in our tests, it missed measured formation enthalpies by 0.05 eV per atom and volumes by 1.5% on average. Its competing phases and elements may have used any of our builds. Put on one zero, their energies agreed within 0.13 meV per atom in nine of ten, but about one magnetic run in fifty ended in another state."}, "notes": ["A learned potential took the relaxation's first steps, and DFT finished it. No distortion of lower symmetry was looked for, except any that an order of spins or orbitals brings, so the crystal may be unstable against one.", "The hull is built from a list of measured and predicted phases of these elements, in the same method. Most of those were relaxed by a learned potential and then loosely by DFT, which in a few left the potential's cell as it was.", "The states at the Fermi level are averaged over about 0.1 eV.", "A label such as Ca1 counts that element's sites, in the structure's order.", "The formation energy is relative to fcc Ca, hcp Zn and diamond Ge.", "Our list of phases has no other structure of this formula, so none was compared."], "structure": {"cell": {"a": 4.382, "b": 15.811, "c": 8.874}, "sites": [["Ca", "4a", 0, 0, 0], ["Ca", "4c", 0, 0.1978, 0.25], ["Zn", "4c", 0, 0.3997, 0.25], ["Zn", "8f", 0, 0.1863, 0.6093], ["Zn", "8f", 0, 0.3486, 0.5198], ["Ge", "4c", 0, 0.5575, 0.25]], "relaxed_in": "r²SCAN", "before_relaxation": {"source": "a calculated one from the Alexandria database", "space_group": "Cmcm", "cell": {"a": 4.414, "b": 16.087, "c": 8.957}, "sites": [["Ca", "4a", 0, 0, 0], ["Ca", "4c", 0, 0.1966, 0.25], ["Zn", "4c", 0, 0.3989, 0.25], ["Zn", "8f", 0, 0.1881, 0.6083], ["Zn", "8f", 0, 0.35, 0.522], ["Ge", "4c", 0, 0.5549, 0.25]]}}, "values": {"formation_energy_eV_per_atom": -0.367, "energy_above_hull_meV_per_atom": 38, "cohesive_energy_eV_per_atom": 2.29, "band_gap_eV": 0.0, "states_at_fermi_level_per_eV_per_atom": 0.52, "unenhanced_sommerfeld_coefficient_mJ_per_K2_per_mol_of_atoms": 1.22, "density_g_per_cm3": 5.18, "volume_Å3_per_atom": 19.22, "magnetic_order": "none", "dimensions_of_bonding": 3, "is_polar": false, "nearest_neighbours_Å": {"Zn–Ge": 2.5, "Zn–Zn": 2.5, "Ca–Zn": 3.08}, "neighbours": {"Ca1": "10 Zn (2 at 3.10, 4 at 3.25 and 4 at 3.50 Å) and 4 Ge at 3.25 Å", "Ca2": "13 Zn at 3.08 to 3.38 Å and 2 Ge at 3.12 Å", "Zn1": "1 Ge at 2.50 Å, 6 Zn (2 at 2.53 and 4 at 2.86 Å) and 5 Ca (1 at 3.19 and 4 at 3.50 Å)", "Zn2": "6 Zn at 2.50 to 2.86 Å and 4 Ca (1 at 3.10, 2 at 3.12 and 1 at 3.19 Å)", "Zn3": "1 Ge at 2.53 Å, 4 Zn (3 at 2.53 and 1 at 2.69 Å) and 5 Ca (2 at 3.08, 2 at 3.25 and 1 at 3.38 Å)", "Ge": "3 Zn (1 at 2.50 and 2 at 2.53 Å) and 6 Ca (2 at 3.12 and 4 at 3.25 Å)"}, "shortest_distances_of_other_pairs_Å": {"Ca–Ca": 3.83}, "lowest_mixture_of_other_formulas": [{"formula": "CaZn5", "space_group": "P6/mmm", "share_of_atoms": 0.5, "formation_energy_eV_per_atom": -0.263, "structure_is_from": "the Materials Project"}, {"formula": "CaZnGe", "space_group": "P6_3/mmc", "share_of_atoms": 0.375, "formation_energy_eV_per_atom": -0.624, "structure_is_from": "the Materials Project"}, {"formula": "CaZn2", "space_group": "Imma", "share_of_atoms": 0.125, "formation_energy_eV_per_atom": -0.318, "structure_is_from": "the Materials Project"}], "energy_above_that_mixture_meV_per_atom": 38}, "notes_on_the_results": {"notes": ["The relaxed crystal is itself among the listed phases, one from Alexandria.", "No lower state came from starting with parallel spins."]}, "run_times": {"relaxation_and_ground_state": ["The learned potential PET-MAD, first guess at the structure, which DFT may not use (16 atoms): 12 s on 4 vCPUs (AMD EPYC).", "r²SCAN single point, 2 runs (16 atoms): 18 s (120 k-points, light settings) and 31 s (48 k-points, spin-polarised) on 4 vCPUs (AMD EPYC).", "r²SCAN single point, 3 runs (16 atoms): from 11 s (120 k-points, spin-polarised, light settings) to 15 s (288 k-points) on 16 vCPUs (AMD EPYC), summing to 40 s.", "r²SCAN relaxation, 2 runs (16 atoms): 17 s (144 k-points, 5 steps) and 19 s (288 k-points, 3 steps) on 16 vCPUs (AMD EPYC).", "r²SCAN single point with band energies (16 atoms, 160 k-points, bands at 166 k-points): 29 s on 16 vCPUs (AMD EPYC).", "Together these used 32 vCPU-minutes."]}}